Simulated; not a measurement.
{"formula": "OsF6", "space_group": "Pnma", "property": "phonon spectrum", "method": {"name": "harmonic phonons by finite displacements in r²SCAN+rVV10", "program": "The DFT code for the forces and phonopy 4.13 for the interpolation, with our own scripts for the force constants and sums", "known_error": "In our tests of r²SCAN on magnetic insulators, mostly with a U, the highest optical frequency at Γ, without any longitudinal shift, was typically 1% from the measured one and at worst 35% (17 crystals), and the entropy, which lacks the spins' part, up to 22% too low (4)."}, "notes": ["The force constants are from frozen waves at 8 distinct wavevectors, on a superlattice that is at least 9 Å across. The softest waves were calculated again with more k-points.", "Its magnetic state has less symmetry than its space group, as has any distortion that comes with it, which can split modes, and where it makes two kinds of one named point, the softer is listed.", "The band gap in r²SCAN+rVV10 is too small for Born charges, so the LO–TO splitting is left out near Γ, and the top of each band of modes may be too low. So may the highest frequency, and any gap between the bands may be too wide or not be real.", "The sums over the modes are given whether or not the crystal survives to each temperature, and leave out anharmonicity, thermal expansion and the spins' part.", "The low modes, which move whole molecules or free atoms against one another, weren't tested against measurement.", "An instability between the calculated wavevectors could be missed, as could a weak one to a uniform strain.", "The Debye temperature is that of a Debye spectrum with the same mean frequency, and can lie far from the usual one, which rests on the sound waves.", "The dispersion's lines are in the reciprocal axes of the conventional cell, and run from Γ up to the wave that doubles the primitive cell. A point with * is interpolated, which is least sure for the lowest branches, and can make a real mode imaginary. On a superlattice under 10 Å across, a low mode with * can be off by half or more, as one was in our test of HfVGe. The moments make some equivalent directions unlike. Each line is only one of those, and its indices don't say which. Without the LO–TO splitting, its longitudinal modes may be too low at ζ = 0, and any interpolated point is less sure.", "Wavevectors q are in the reciprocal axes of the conventional cell.", "The values leave out spin–orbit coupling.", "The remaining notes are on the crystal's structure and ground state.", "Without a U, the gap in r²SCAN+rVV10 of a compound with moments on an open d shell can be several times too narrow.", "The magnetic orders were compared without spin–orbit coupling, which is strong on Os, and can change which is lowest.", "r²SCAN+rVV10 can choose the wrong magnetic order, or give one to a crystal that really has none."], "caution": "Some of these results are doubtful; see the notes after them.", "structure": {"cell": {"a": 9.132, "b": 8.38, "c": 4.82}, "sites": [["Os", "4c", 0.1275, 0.25, 0.0869], ["F", "4c", 0.0079, 0.25, 0.7777], ["F", "4c", 0.247, 0.25, 0.3967], ["F", "8d", 0.0117, 0.0947, 0.242], ["F", "8d", 0.2437, 0.0948, 0.9334]], "relaxed_in": "r²SCAN+rVV10", "starting_structure": "a measured one from the Crystallography Open Database"}, "values": {"has_imaginary_modes": false, "highest_frequency_cm-1": 746, "optical_frequencies_at_gamma_cm-1": [34, 38, 40, 43, 44, 47, 60, 62, 63, 64, 77, 79, 82, 86, 86, 91, 92, 104, 105, 105, 110, 174, 184, 186, 189, 193, 195, 197, 199, 201, 201, 208, 214, 216, 221, 223, 225, 239, 244, 245, 253, 256, 259, 265, 266, 267, 267, 267, 269, 272, 277, 280, 281, 283, 288, 289, 292, 428, 465, 492, 499, 594, 595, 613, 614, 662, 663, 673, 675, 676, 677, 678, 686, 699, 702, 705, 706, 731, 734, 734, 746], "frequencies_at_zone_boundary_cm-1": {"q = (1/2, 0, 0)": [21, 21, 23, 23, 42, 42, 43, 43, 52, 52, 60, 60, 64, 64, 85, 85, 88, 88, 94, 94, 99, 99, 108, 108, 185, 185, 187, 187, 193, 193, 197, 197, 203, 203, 206, 206, 218, 218, 223, 223, 242, 242, 251, 251, 258, 258, 264, 264, 268, 268, 271, 271, 274, 274, 280, 280, 284, 284, 290, 290, 458, 458, 485, 485, 602, 602, 606, 606, 663, 663, 672, 672, 678, 678, 682, 682, 696, 696, 714, 714, 733, 733, 736, 736], "q = (0, 1/2, 0)": [23, 23, 26, 27, 39, 40, 45, 46, 46, 50, 64, 65, 75, 75, 78, 80, 82, 85, 97, 98, 99, 101, 103, 104, 173, 183, 188, 190, 190, 193, 196, 198, 203, 206, 210, 213, 220, 220, 221, 222, 239, 242, 247, 251, 257, 258, 264, 266, 266, 267, 271, 272, 273, 276, 276, 282, 286, 286, 291, 291, 447, 455, 493, 495, 592, 597, 608, 610, 672, 673, 674, 676, 677, 678, 681, 681, 692, 697, 698, 700, 734, 740, 740, 741], "q = (1/2, 1/2, 0)": [32, 32, 33, 33, 41, 41, 42, 42, 50, 50, 53, 53, 79, 79, 81, 81, 88, 88, 90, 90, 100, 100, 103, 103, 180, 180, 187, 187, 195, 195, 201, 201, 203, 203, 206, 206, 219, 219, 221, 221, 244, 244, 247, 247, 260, 260, 262, 262, 269, 269, 271, 271, 273, 273, 280, 280, 287, 287, 288, 288, 471, 471, 474, 474, 601, 601, 604, 604, 670, 670, 672, 672, 677, 677, 684, 684, 694, 694, 705, 705, 735, 735, 740, 740], "q = (0, 0, 1/2)": [39, 39, 41, 41, 57, 57, 59, 59, 62, 62, 64, 64, 68, 68, 75, 75, 81, 81, 87, 87, 94, 94, 96, 96, 158, 158, 184, 184, 187, 187, 196, 196, 196, 196, 199, 199, 223, 223, 225, 225, 242, 242, 249, 249, 261, 261, 265, 265, 271, 271, 272, 272, 282, 282, 284, 284, 289, 289, 289, 289, 474, 474, 523, 523, 602, 602, 618, 618, 652, 652, 668, 668, 688, 688, 697, 697, 698, 698, 705, 705, 718, 718, 732, 732], "q = (0, 1/2, 1/2)": [40, 40, 46, 46, 51, 51, 57, 57, 61, 61, 64, 64, 70, 70, 79, 79, 81, 81, 86, 86, 92, 92, 98, 98, 154, 154, 186, 186, 188, 188, 194, 194, 197, 197, 201, 201, 223, 223, 224, 224, 241, 241, 249, 249, 258, 258, 268, 268, 268, 268, 275, 275, 281, 281, 285, 285, 288, 288, 290, 290, 483, 483, 517, 517, 602, 602, 615, 615, 657, 657, 666, 666, 690, 690, 694, 694, 697, 697, 706, 706, 718, 718, 733, 733], "q = (1/2, 0, 1/2)": [42, 42, 44, 44, 53, 53, 58, 58, 62, 62, 63, 63, 70, 70, 75, 75, 78, 78, 90, 90, 92, 92, 94, 94, 170, 170, 180, 180, 189, 189, 194, 194, 196, 196, 196, 196, 223, 223, 223, 223, 243, 243, 249, 249, 262, 262, 266, 266, 269, 269, 274, 274, 283, 283, 286, 286, 287, 287, 289, 289, 474, 474, 513, 513, 604, 604, 614, 614, 653, 653, 672, 672, 686, 686, 694, 694, 701, 701, 704, 704, 717, 717, 733, 733], "q = (1/2, 1/2, 1/2)": [45, 45, 46, 46, 51, 51, 52, 52, 63, 63, 64, 64, 74, 74, 76, 76, 82, 82, 83, 83, 94, 94, 95, 95, 162, 162, 186, 186, 190, 190, 191, 191, 196, 196, 198, 198, 223, 223, 223, 223, 241, 241, 251, 251, 259, 259, 266, 266, 272, 272, 274, 274, 285, 285, 285, 285, 287, 287, 289, 289, 490, 490, 502, 502, 606, 606, 609, 609, 664, 664, 665, 665, 687, 687, 690, 690, 702, 702, 703, 703, 726, 726, 728, 728]}, "dispersion_cm-1": {"(ζ, 0, 0)": {"ζ = 0": [0, 0, 0, 34, 38, 40, 43, 44, 47, 60, 62, 63, 64, 77, 79, 82, 86, 86, 91, 92, 104, 105, 105, 110, 174, 184, 186, 189, 193, 195, 197, 199, 201, 201, 208, 214, 216, 221, 223, 225, 239, 244, 245, 253, 256, 259, 265, 265, 267, 267, 267, 269, 272, 277, 280, 281, 283, 288, 289, 292, 428, 465, 492, 499, 594, 595, 613, 614, 662, 663, 673, 675, 676, 677, 678, 686, 699, 702, 705, 706, 731, 734, 734, 746], "ζ = 1/4*": [11, 11, 22, 31, 35, 38, 44, 45, 54, 56, 60, 61, 63, 71, 83, 84, 87, 88, 91, 94, 100, 103, 107, 109, 178, 184, 188, 189, 193, 195, 196, 199, 200, 202, 207, 211, 216, 220, 223, 224, 240, 244, 246, 255, 255, 261, 262, 266, 267, 267, 269, 270, 272, 277, 280, 280, 283, 288, 289, 292, 437, 471, 481, 496, 596, 599, 609, 613, 661, 668, 668, 674, 677, 677, 679, 685, 698, 699, 704, 717, 727, 733, 737, 742], "ζ = 1/2": [21, 21, 23, 23, 42, 42, 43, 43, 52, 52, 60, 60, 64, 64, 85, 85, 88, 88, 94, 94, 99, 99, 108, 108, 185, 185, 187, 187, 193, 193, 197, 197, 203, 203, 206, 206, 218, 218, 223, 223, 242, 242, 251, 251, 258, 258, 264, 264, 268, 268, 271, 271, 274, 274, 280, 280, 284, 284, 290, 290, 458, 458, 485, 485, 602, 602, 606, 606, 663, 663, 672, 672, 678, 678, 682, 682, 696, 696, 714, 714, 733, 733, 736, 736]}, "(0, ζ, 0)": {"ζ = 0": [0, 0, 0, 34, 38, 40, 43, 44, 47, 60, 62, 63, 64, 77, 79, 82, 86, 86, 91, 92, 104, 105, 105, 110, 174, 184, 186, 189, 193, 195, 197, 199, 201, 201, 208, 214, 216, 221, 223, 225, 239, 244, 245, 253, 256, 259, 265, 265, 267, 267, 267, 269, 272, 277, 280, 281, 283, 288, 289, 292, 428, 465, 492, 499, 594, 595, 613, 614, 662, 663, 673, 675, 676, 677, 678, 686, 699, 702, 705, 706, 731, 734, 734, 746], "ζ = 1/4*": [12, 13, 24, 31, 38, 39, 40, 44, 49, 59, 63, 64, 67, 76, 79, 80, 84, 90, 91, 94, 103, 103, 104, 107, 173, 183, 187, 189, 193, 194, 197, 197, 202, 204, 210, 213, 217, 221, 222, 223, 239, 243, 246, 254, 254, 259, 264, 266, 266, 268, 269, 270, 272, 277, 278, 281, 285, 288, 290, 292, 435, 462, 492, 497, 593, 596, 611, 612, 667, 668, 673, 676, 677, 678, 679, 684, 698, 698, 700, 704, 733, 734, 738, 744], "ζ = 1/2": [23, 23, 26, 27, 39, 40, 45, 46, 46, 50, 64, 65, 75, 75, 78, 80, 82, 85, 97, 98, 99, 101, 103, 104, 173, 183, 188, 190, 190, 193, 196, 198, 203, 206, 210, 213, 220, 220, 221, 222, 239, 242, 247, 251, 257, 258, 264, 266, 266, 267, 271, 272, 273, 276, 276, 282, 286, 286, 291, 291, 447, 455, 493, 495, 592, 597, 608, 610, 672, 673, 674, 676, 677, 678, 681, 681, 692, 697, 698, 700, 734, 740, 740, 741]}, "(0, 0, ζ)": {"ζ = 0": [0, 0, 0, 34, 38, 40, 43, 44, 47, 60, 62, 63, 64, 77, 79, 82, 86, 86, 91, 92, 104, 105, 105, 110, 174, 184, 186, 189, 193, 195, 197, 199, 201, 201, 208, 214, 216, 221, 223, 225, 239, 244, 245, 253, 256, 259, 265, 265, 267, 267, 267, 269, 272, 277, 280, 281, 283, 288, 289, 292, 428, 465, 492, 499, 594, 595, 613, 614, 662, 663, 673, 675, 676, 677, 678, 686, 699, 702, 705, 706, 731, 734, 734, 746], "ζ = 1/4*": [18, 23, 31, 36, 44, 46, 48, 49, 55, 58, 61, 63, 66, 75, 81, 81, 83, 86, 91, 94, 97, 99, 101, 104, 164, 171, 185, 188, 189, 190, 194, 197, 197, 200, 202, 208, 221, 223, 224, 227, 239, 244, 245, 255, 257, 261, 265, 265, 268, 270, 270, 271, 278, 279, 282, 283, 285, 287, 290, 290, 447, 482, 499, 513, 597, 600, 614, 616, 652, 655, 665, 673, 682, 684, 690, 694, 696, 703, 706, 709, 723, 727, 734, 737], "ζ = 1/2": [39, 39, 41, 41, 57, 57, 59, 59, 62, 62, 64, 64, 68, 68, 75, 75, 81, 81, 87, 87, 94, 94, 96, 96, 158, 158, 184, 184, 187, 187, 196, 196, 196, 196, 199, 199, 223, 223, 225, 225, 242, 242, 249, 249, 261, 261, 265, 265, 271, 271, 272, 272, 282, 282, 284, 284, 289, 289, 289, 289, 474, 474, 523, 523, 602, 602, 618, 618, 652, 652, 668, 668, 688, 688, 697, 697, 698, 698, 705, 705, 718, 718, 732, 732]}}, "density_of_states": {"bin_width_cm-1": 40, "percent_of_modes": [4, 14, 11, 0, 11, 8, 16, 8, 0, 0, 0, 2, 3, 0, 1, 4, 5, 9, 4]}, "mean_frequency_cm-1": 306, "mean_frequency_by_element_cm-1": {"Os": 196, "F": 324}, "debye_temperature_of_the_mean_frequency_K": 586, "widest_gap_cm-1": 136, "branch_groups": [{"branches": 24, "range_cm-1": [0, 110], "kinetic_energy_percent": {"F": 67, "Os": 33}}, {"branches": 16, "range_cm-1": [154, 227], "kinetic_energy_percent": {"F": 99}}, {"branches": 20, "range_cm-1": [239, 292], "kinetic_energy_percent": {"F": 90, "Os": 10}}, {"branches": 4, "range_cm-1": [428, 523], "kinetic_energy_percent": {"F": 100}}, {"branches": 4, "range_cm-1": [592, 618], "kinetic_energy_percent": {"F": 100}}, {"branches": 16, "range_cm-1": [650, 746], "kinetic_energy_percent": {"F": 88, "Os": 12}}], "zero_point_energy_meV_per_atom": 56.8, "vibrational_free_energy_meV_per_atom": {"50 K": 56, "100 K": 52, "200 K": 37, "298 K": 13, "600 K": -99, "1000 K": -302}, "vibrational_entropy_J_per_K_mol_atoms": {"50 K": 4.3, "100 K": 10.0, "200 K": 19.8, "298 K": 27.2, "600 K": 42.5, "1000 K": 54.7}, "isochoric_heat_capacity_J_per_K_mol_atoms": {"50 K": 5.9, "100 K": 11.1, "200 K": 17.0, "298 K": 20.0, "600 K": 23.4, "1000 K": 24.3}, "isochoric_specific_heat_at_298_K_J_per_g_K": 0.46, "mean_on_site_force_constant_N_per_m": {"Os": 1072, "F": 175}, "rms_displacement_along_one_axis_at_298_K_Å": {"Os": 0.148, "F": 0.186}, "rms_displacement_along_one_axis_at_0_K_Å": {"Os": 0.038, "F": 0.073}, "rms_displacement_by_axis_at_298_K_Å": {"Os": {"a": 0.135, "b": 0.15, "c": 0.156}, "F": {"a": 0.178, "b": 0.189, "c": 0.191}}}, "measured": ["Measured on OsF6 (cubic, Im-3m): standard entropy 58.8 cal/(mol K) (298 K).", "Measured on OsF6 (cubic, Im-3m): standard entropy 246 J/(mol K) (298 K).", "Measured on OsF6 (cubic, Im-3m): standard entropy 246 J/(mol K), or 35.14 J/(K·mol of atoms) (298 K)."], "ground_state": {"method": "r²SCAN+rVV10", "program": "dft", "energy_above_hull_meV_per_atom": 0, "magnetic_order": "antiferromagnetic"}, "notes_on_the_results": {"notes": ["With so small a gap the electrons are smeared by 0.15 eV, as a metal's are, which can put some of them across it.", "The zone's boundary is listed only where a wave doubles the cell. The softest mode there has 62% of its kinetic energy on Os and 38% on F, and moves the atoms mostly along c.", "The displacements are rough, since they rest on long waves that slide layers, chains or molecules past one another.", "The forces are those of its calculated antiferromagnetic order at 0 K.", "The remaining notes are on the crystal's structure and ground state.", "Its volume ends 7% smaller than in the measured structure from which it began. The calculation leaves out thermal and zero-point expansion.", "In its magnetic order, a distortion shifts atoms by up to 0.03 Å, which is averaged out in the structure that is given.", "The ground state's band edges weren't searched for again with spin–orbit coupling, so its gap with that may be too wide."]}, "run_times": {"this_property": ["r²SCAN+rVV10 single point, 212 runs (spin-polarised): from 71 s (56 atoms, 64 k-points) to 15 min (56 atoms, 128 k-points) on 16 vCPUs, summing to 22 h.", "r²SCAN+rVV10 single point, 42 runs (112 atoms, 64 k-points, spin-polarised): 5.2 to 12 min each on 32 vCPUs (Intel Xeon), summing to 5.3 h.", "phonopy, phonon spectrum and thermal properties from given force constants (28 atoms): 3 s on 4 vCPUs (AMD EPYC).", "phonopy, phonon density of states from given force constants (28 atoms): 1 s on 4 vCPUs (AMD EPYC).", "phonopy, phonon dispersion from given force constants (28 atoms): 2 s on 4 vCPUs (AMD EPYC).", "Together these used 519 vCPU-hours."]}}